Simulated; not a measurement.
{"formula": "RbSrPu2I8", "space_group": "P2/m", "property": "relaxed structure and formation energy", "method": {"name": "r²SCAN+U (U = 1 eV on Pu)", "program": "dft", "known_error": "On 18 oxides and halides of Np and Pu in our tests, each left out of the fit of its elements' energies, it missed measured formation enthalpies by 0.04 eV per atom on average, but, partly against estimated enthalpies, it put some halides 0.05 to 0.27 too low."}, "notes": ["A learned potential took the relaxation's first steps, and DFT finished it. No distortion of lower symmetry was looked for, except any that an order of spins or orbitals brings, so the crystal may be unstable against one.", "The values with spin–orbit coupling rest on a further run, with no atom moved and the spins started along c. All the others leave it out.", "The hull is built from a list of measured and predicted phases of these elements, in the same method. Most of those were relaxed by a learned potential and then loosely by DFT, which in a few left the potential's cell as it was.", "The energies of the metals with a U, and of O₂, F₂ and Cl₂, each have a shift that is fitted to measured formation enthalpies.", "The density takes Pu's mass number as 244.", "The states at the Fermi level are averaged over about 0.1 eV.", "A label such as I1 counts that element's sites, in the structure's order.", "Our list of phases has no other structure of this formula, so none was compared.", "In our tests, r²SCAN+U put plutonium's dihalides, Pu₂Cl₅ and Pu₂Br₅ 40 to 110 meV per atom below mixtures of the metal and the trihalide. That is doubtful, since a study of the phase diagram of Pu and PuCl₃ found no lower chloride (Los Alamos report LADC-5728).", "The moments on plutonium are the spins alone, without the orbital moment, which opposes the spin and is usually as large or larger. The real moments on plutonium, and their order, may be quite different, and in many such metals they vanish. With five 5f electrons plutonium's real moment is about 1 μB at most, and with six it is zero, so a larger spin here doesn't mean a larger real moment.", "Plutonium has no stable isotope, so this crystal is radioactive.", "The formation energy isn't corrected for spin–orbit coupling.", "r²SCAN+U can choose the wrong magnetic order, or give one to a crystal that really has none."], "caution": "Some of these results are doubtful; see the notes after them.", "structure": {"cell": {"a": 7.492, "b": 9.779, "c": 7.936, "beta": 91.22}, "sites": [["Rb", "1a", 0, 0, 0], ["Sr", "1b", 0, 0.5, 0], ["Pu", "2l", 0.5, 0.2513, 0.5], ["I", "2m", 0.2673, 0, 0.6287], ["I", "2n", 0.2595, 0.5, 0.6502], ["I", "4o", 0.2646, 0.2699, 0.1658]], "relaxed_in": "r²SCAN+U (U = 1 eV on Pu)", "before_relaxation": {"source": "a calculated one from the Alexandria database", "space_group": "P2/m", "cell": {"a": 7.542, "b": 9.734, "c": 7.986, "beta": 91.36}, "sites": [["Rb", "1a", 0, 0, 0], ["Sr", "1b", 0, 0.5, 0], ["Pu", "2l", 0.5, 0.2518, 0.5], ["I", "2m", 0.2702, 0, 0.626], ["I", "2n", 0.2631, 0.5, 0.6488], ["I", "4o", 0.2649, 0.2708, 0.1691]]}}, "values": {"formation_energy_eV_per_atom": -1.632, "energy_above_hull_meV_per_atom": 41, "band_gap_eV": 0.0, "states_at_fermi_level_per_eV_per_atom": 0.52, "unenhanced_sommerfeld_coefficient_mJ_per_K2_per_mol_of_atoms": 1.23, "density_g_per_cm3": 4.79, "volume_Å3_per_atom": 48.44, "magnetic_order": "ferromagnetic", "kind_of_order_is_decided_in_this_method": false, "net_moment_μB_per_formula_unit": 11.0, "band_gap_with_spin_orbit_eV": 0.0, "states_at_fermi_level_with_spin_orbit_per_eV_per_atom": 0.61, "dimensions_of_bonding": 3, "is_polar": false, "nearest_neighbours_Å": {"Pu–I": 3.16, "Sr–I": 3.26, "Rb–I": 3.54}, "neighbours": {"Rb": "6 I (4 at 3.54 and 2 at 3.60 Å) [RbI₆ octahedron, angles 83 to 97°]", "Sr": "6 I (4 at 3.26 and 2 at 3.42 Å) [SrI₆ octahedron]", "Pu": "6 I (2 at 3.16, 2 at 3.19 and 2 at 3.27 Å) [PuI₆ octahedron, angles 79 to 98°]", "I1": "2 Pu at 3.19 Å (101° apart) and 1 Rb at 3.60 Å", "I2": "2 Pu at 3.27 Å and 1 Sr at 3.42 Å", "I3": "1 Pu at 3.16 Å, 1 Sr at 3.26 Å and 1 Rb at 3.54 Å"}, "lowest_mixture_of_other_formulas": [{"formula": "RbPu2I6", "space_group": "P-31m", "share_of_atoms": 0.75, "formation_energy_eV_per_atom": -1.577, "structure_is_from": "Alexandria"}, {"formula": "SrI2", "space_group": "Pnma", "share_of_atoms": 0.25, "formation_energy_eV_per_atom": -1.956, "structure_is_from": "the Materials Project"}], "energy_above_that_mixture_meV_per_atom": 41}, "notes_on_the_results": {"notes": ["Through its 6 I, Sr shares corners with 8 Pu. Through its 6 I, Pu shares edges with 2 Pu, and corners with 4 Sr. That count leaves out Rb.", "The formation energy is relative to bcc Rb, fcc Sr (ferromagnetic in r²SCAN, unlike the real metal; the moments lower that metal by about 8 meV per Sr atom), Pu's fitted energy and solid I₂.", "The magnetic order is undecided, since the lowest states are too close to rank with confidence.", "Occupations of the f shells' natural orbitals, out of 1 for each spin, with U = 1 eV on Pu: Pu, majority 1.00 × 4, 0.99, 0.53, 0.04 and minority 0.02 × 2, 0.01 × 4, 0.00. These 5f orbitals are found without spin–orbit coupling, which would mix them, so the real states are combinations of them.", "The electrons with a U may settle in several states, and this is the lowest that a search found in this cell.", "Any gap is under 0.05 eV. Its Fermi level lies about 0.1 eV above a gap of about 0.9 eV, with 1 electron between them for every 12 atoms, and about 0.1 eV below a gap of about 0.7 eV, with 1 hole between them for every 12 atoms.", "With spin–orbit coupling it has no gap, as the last band that the electrons could fill and the next, of both spins together, touch.", "The crystal comes out as a metal with its U, which suits insulators: a U favours moments, and an order of charges or orbitals that would open a gap can be missed."]}, "run_times": {"relaxation_and_ground_state": ["The learned potential PET-OMat, first guess at the structure, which DFT may not use (12 atoms): 10 s on 4 vCPUs (AMD EPYC).", "r²SCAN+U single point, 4 runs (12 atoms, spin-polarised): from 79 s (12 k-points, light settings) to 3.1 min (16 k-points) on 4 vCPUs, summing to 7.7 min.", "r²SCAN+U single point, 22 runs (spin-polarised, light settings): from 50 s (12 atoms, 60 k-points) to 3.4 min (12 atoms, 54 k-points) on 16 vCPUs (Intel Xeon), summing to 40 min.", "r²SCAN+U search for the lowest filling of the orbitals, 2 runs (12 atoms, 4 k-points, spin-polarised, light settings): 44 to 68 s each on 4 vCPUs.", "r²SCAN+U relaxation, 4 runs (spin-polarised): from 7.0 min (12 atoms, 160 k-points, 2 steps) to 16 min (24 atoms, 80 k-points, 3 steps) on 16 vCPUs (Intel Xeon), summing to 41 min.", "r²SCAN+U single point with band energies, 2 runs (12 atoms, 160 k-points, spin-polarised): 4.2 min (bands at 15 k-points) and 6.5 min (bands at 147 k-points) on 16 vCPUs (Intel Xeon).", "r²SCAN+U single point with density of states (12 atoms, 45 k-points, 360-point k-mesh for the density of states, spin-polarised): 1.7 min on 16 vCPUs (Intel Xeon).", "r²SCAN+U+SOC single point with density of states (12 atoms, 45 k-points, 360-point k-mesh for the density of states): 12 min on 32 vCPUs (Intel Xeon).", "r²SCAN+U+SOC single point with band energies (12 atoms, 45 k-points, bands at 18 k-points): 23 min on 16 vCPUs (Intel Xeon).", "Together these used 38 vCPU-hours."]}}